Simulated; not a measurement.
{"formula": "SeF", "space_group": "P1", "property": "infrared spectrum", "method": {"name": "r²SCAN+rVV10, from the harmonic vibrations at Γ and the Born charges, with the response to a field in r²SCAN", "program": "dft", "known_error": "In our tests of r²SCAN on 200 measured infrared and Raman lines of 41 crystals, half of the frequencies were within 1.6% and nine in ten within 7%, soft ones worst, but no intensity was compared with a measurement."}, "notes": ["By symmetry, the optical modes are 21A, seen in both Raman and infrared spectra.", "Only a few kinds of bond are examined in naming a mode's motion, so it may also stretch others.", "The lines are at their harmonic, transverse frequencies. Stability away from Γ wasn't calculated. Intensities are areas, averaged over directions and for a mole of the formula as it's written. A relative one has the largest as 100. Only the main shares of the kinetic energy are given.", "The remaining notes are on the crystal's structure and ground state.", "The gap of a halide in r²SCAN+rVV10 is typically 25 to 35% too narrow, by our tests."], "structure": {"cell": {"a": 4.874, "b": 4.861, "c": 7.541, "alpha": 100.57, "beta": 103.21, "gamma": 105.19}, "sites": [["Se", "1a", 0, 0, 0], ["Se", "1a", 0.0069, 0.6572, 0.6195], ["Se", "1a", 0.3664, 0.8581, 0.189], ["Se", "1a", 0.5623, 0.6185, -0.0212], ["F", "1a", 0.131, 0.9684, 0.5235], ["F", "1a", 0.6583, 0.6945, 0.5509], ["F", "1a", 0.8182, 0.3326, 0.6877], ["F", "1a", 0.9585, 0.4286, 0.4031]], "relaxed_in": "r²SCAN+rVV10", "starting_structure": "a calculated one from the Alexandria database"}, "values": {"infrared_active_lines": 21, "strongest_line_cm-1": 489, "its_intensity_km_per_mol": 160, "total_intensity_km_per_mol": 451, "highest_polar_longitudinal_frequency_cm-1": 687, "lines": [{"frequency_cm-1": 30, "symmetry": "A", "relative_intensity": 0, "raman_active": true, "kinetic_energy": "Se 74%, F 26%"}, {"frequency_cm-1": 53, "symmetry": "A", "relative_intensity": 0, "raman_active": true, "kinetic_energy": "Se 60%, F 40%"}, {"frequency_cm-1": 58, "symmetry": "A", "relative_intensity": 0, "raman_active": true, "kinetic_energy": "Se 63%, F 37%"}, {"frequency_cm-1": 71, "symmetry": "A", "relative_intensity": 0, "raman_active": true, "kinetic_energy": "F 70%, Se 30%", "motion": "turns SeF₄ groups"}, {"frequency_cm-1": 85, "symmetry": "A", "relative_intensity": 0, "raman_active": true, "kinetic_energy": "Se 56%, F 44%"}, {"frequency_cm-1": 109, "symmetry": "A", "relative_intensity": 0, "raman_active": true, "kinetic_energy": "F 54%, Se 46%", "motion": "turns SeF₄ groups"}, {"frequency_cm-1": 112, "symmetry": "A", "relative_intensity": 0, "raman_active": true, "kinetic_energy": "F 71%, Se 29%", "motion": "turns SeF₄ groups"}, {"frequency_cm-1": 128, "symmetry": "A", "relative_intensity": 0, "raman_active": true, "kinetic_energy": "Se 77%, F 23%"}, {"frequency_cm-1": 146, "symmetry": "A", "relative_intensity": 2, "raman_active": true, "kinetic_energy": "Se 77%, F 23%"}, {"frequency_cm-1": 200, "symmetry": "A", "relative_intensity": 1, "raman_active": true, "kinetic_energy": "F 91%", "motion": "bends SeF₄ groups"}, {"frequency_cm-1": 231, "symmetry": "A", "relative_intensity": 4, "raman_active": true, "kinetic_energy": "Se 55%, F 45%", "motion": "bends SeF₄ groups"}, {"frequency_cm-1": 233, "symmetry": "A", "relative_intensity": 4, "raman_active": true, "kinetic_energy": "Se 71%, F 29%", "motion": "stretches Se–Se"}, {"frequency_cm-1": 250, "symmetry": "A", "relative_intensity": 2, "raman_active": true, "kinetic_energy": "Se 99%", "motion": "stretches Se–Se"}, {"frequency_cm-1": 282, "symmetry": "A", "relative_intensity": 0, "raman_active": true, "kinetic_energy": "Se 99%", "motion": "stretches Se–Se"}, {"frequency_cm-1": 323, "symmetry": "A", "relative_intensity": 0, "raman_active": true, "kinetic_energy": "F 98%", "motion": "bends SeF₄ groups"}, {"frequency_cm-1": 333, "symmetry": "A", "relative_intensity": 20, "raman_active": true, "kinetic_energy": "F 73%, Se 27%", "motion": "bends SeF₄ groups"}, {"frequency_cm-1": 371, "symmetry": "A", "relative_intensity": 6, "raman_active": true, "kinetic_energy": "F 88%", "motion": "bends SeF₄ groups"}, {"frequency_cm-1": 489, "symmetry": "A", "relative_intensity": 100, "raman_active": true, "kinetic_energy": "F 70%, Se 30%", "motion": "stretches Se–F antisymmetrically"}, {"frequency_cm-1": 515, "symmetry": "A", "relative_intensity": 7, "raman_active": true, "kinetic_energy": "F 98%", "motion": "stretches Se–F antisymmetrically"}, {"frequency_cm-1": 620, "symmetry": "A", "relative_intensity": 61, "raman_active": true, "kinetic_energy": "F 80%, Se 20%", "motion": "stretches Se–F antisymmetrically"}, {"frequency_cm-1": 650, "symmetry": "A", "relative_intensity": 70, "raman_active": true, "kinetic_energy": "F 82%, Se 18%", "motion": "stretches Se–F"}]}, "ground_state": {"method": "r²SCAN+rVV10", "program": "dft", "energy_above_hull_meV_per_atom": 40, "magnetic_order": "none"}, "notes_on_the_results": {"notes": ["The Born charges, as means over directions and each element's atoms, are 1.07 for Se and −1.07 for F. A line's dipole needn't follow from the mean Born charges, since their principal values run from −0.94 to 5.53 for Se and from −2.55 to −0.27 for F.", "The remaining notes are on the crystal's structure and ground state.", "Another structure of this formula, one from Alexandria in space group P1 too but with its atoms arranged differently, lies 7 meV per atom below the crystal."]}, "run_times": {"this_property": ["r²SCAN+rVV10 finite-difference Γ-point phonons with their ground state (8 atoms, 160 k-points): 4.5 min on 16 vCPUs (Intel Xeon).", "r²SCAN DFPT permittivity and Born charges with their ground state (8 atoms, 160 k-points, further k-points of its own for the field's response): 99 s on 16 vCPUs (Intel Xeon).", "Together these used 98 vCPU-minutes."]}}